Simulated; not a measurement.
{"formula": "Hf2FePd", "space_group": "P4/mmm", "property": "magnetic ordering temperature, exchange couplings and magnons", "method": {"name": "r²SCAN linear response, with a classical Monte Carlo", "program": "The DFT code and UppASD 6.0.2"}, "notes": ["The spins are turned slightly, with all the electrons free to relax, and the energy is mapped on E = −Σ J e·e over pairs of unit vectors, so a positive J favours parallel spins.", "The Curie–Weiss temperature is much rougher than an ordering temperature, and can have the wrong sign where couplings compete.", "A coupling's neighbours are the number of such pairs that an atom of its first site has, on average.", "The values leave out spin–orbit coupling.", "The remaining notes are on the crystal's structure and ground state.", "r²SCAN puts the magnetic metals Cr, Fe and Co too low in energy beside many of their compounds, so one that has been made can seem unstable, most of all where that element is among its competing phases.", "r²SCAN can give a metal moments that are too large, or that the real one lacks, and can choose the wrong order."], "caution": "Some of these results are doubtful; see the notes after them.", "structure": {"cell": {"a": 4.539, "c": 3.31}, "sites": [["Hf", "2e", 0, 0.5, 0.5], ["Fe", "1a", 0, 0, 0], ["Pd", "1c", 0.5, 0.5, 0]], "relaxed_in": "r²SCAN", "starting_structure": "a calculated one from the Alexandria database"}, "values": {"neel_temperature_K": 380, "mean_field_temperature_K": 587, "curie_weiss_temperature_K": 461, "model_keeps_the_order": true, "magnon_bandwidth_meV": 300, "fastest_magnon_speed_km_per_s": 30, "mean_spins_by_hirshfeld_partitioning_μB": {"Fe": 1.69}, "chief_couplings": [{"pair": "Fe–Fe", "distance_Å": 3.31, "neighbours": 2, "spins": "parallel", "J_meV": 40.2}, {"pair": "Fe–Fe", "distance_Å": 4.54, "neighbours": 4, "spins": "opposed", "J_meV": -1.1}, {"pair": "Fe–Fe", "distance_Å": 5.62, "neighbours": 8, "spins": "opposed", "J_meV": -1.8}, {"pair": "Fe–Fe", "distance_Å": 6.42, "neighbours": 4, "spins": "parallel", "J_meV": 10.7}, {"pair": "Fe–Fe", "distance_Å": 6.62, "neighbours": 2, "spins": "parallel", "J_meV": 11.3}, {"pair": "Fe–Fe", "distance_Å": 7.22, "neighbours": 8, "spins": "parallel", "J_meV": 1.3}]}, "ground_state": {"method": "r²SCAN", "program": "dft", "energy_above_hull_meV_per_atom": 111, "magnetic_order": "antiferromagnetic"}, "notes_on_the_results": {"notes": ["In this calculation it is a metal. The spins of Fe are given the atoms' own moments, by Hirshfeld's partitioning, since the DFT code's figure for the moment that turns with each is much smaller, or of the other sign. The magnons depend on that choice, and are rough.", "All of one atom's couplings add up to: Fe +152 meV. In such a sum each counts as positive where it favours this order. The model fades them out between 12 and 24 Å, and each sum is of the faded ones, though the chief couplings are given whole. In the model, parallel spins lie 16 meV per spin above this order, with the structure held.", "In the model this order is stable against every small turn, so no spiral, canting or other order lies lower.", "The magnons are from linear spin-wave theory without anisotropy. The long waves' speed in the slowest direction couldn't be settled. The higher magnons would be broadened by the electrons' spin flips.", "The response is on a k-mesh of 768 points, with a smearing of 0.1 eV.", "A metal's distant couplings converge slowly. In our test on 142 metals of up to 16 atoms, by the force theorem, a k-mesh 1.5 times as fine, with the couplings faded out by 36 Å, changed the mean-field temperature by a median 1%. It changed those stiffnesses and magnon speeds that we would give as values by a median 3%, and one in ten by over 14%, and it reversed the order's stability against small turns in 9 of the metals."]}, "run_times": {"this_property": ["r²SCAN single point (8 atoms, 108 k-points, spin-polarised, light settings): 14 s on 4 vCPUs (Intel Xeon).", "r²SCAN single point with exchange couplings (8 atoms, 768 k-points, spin-polarised): 15 min on 8 vCPUs (Intel Xeon).", "UppASD, classical Heisenberg Monte Carlo temperature scan with the model's ground state and spin waves (2 spins and 838 couplings per cell, supercells of some thousands of spins): 6.3 min on 2 vCPUs (AMD EPYC).", "Together these used 2.2 vCPU-hours."]}}